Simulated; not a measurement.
{"formula": "CeNiSi", "space_group": "I4_1md", "property": "magnetic moments under pressure", "method": {"name": "r²SCAN, from cells of slightly less and more volume with the shape and atoms relaxed, at 0 K", "program": "dft", "known_error": "In our tests of r²SCAN on three strongly magnetic metals, the net moment's fall with pressure was within 12% of the measured one in two of them, but three times too small in YFe₂, and in 29 crystals whose d ln m/d ln V was 1 or more, another meta-GGA found no magnetic order in half, and typically differed by a factor of two in the rest."}, "notes": ["The remaining notes are on the crystal's structure and ground state.", "r²SCAN leaves the 4f electron of trivalent Ce at the Fermi level, which can make an insulator a metal. A partly filled 4f shell has several states in r²SCAN, and a calculation can end in one that is up to 0.1 eV per atom above the lowest.", "r²SCAN can give a metal moments that are too large, or that the real one lacks, and can choose the wrong order."], "structure": {"cell": {"a": 4.038, "c": 13.893}, "sites": [["Ce", "4a", 0, 0, 0], ["Ni", "4a", 0, 0, 0.4121], ["Si", "4a", 0, 0, 0.5808]], "relaxed_in": "r²SCAN", "starting_structure": "a calculated one from the Materials Project"}, "values": {"log_moment_slope_with_log_volume": 4.84, "hydrostatic_bulk_modulus_GPa": 92.8}, "ground_state": {"method": "r²SCAN", "program": "dft", "energy_above_hull_meV_per_atom": 4, "magnetic_order": "ferromagnetic"}, "notes_on_the_results": {"notes": ["With 2% less and more volume (steps of 0.02 in ln V), and the shape and atoms relaxed, in the same magnetic order, the pressure changes by +1.94 and −1.77 GPa, which is a bulk modulus of 92.8 GPa. Each 1% of volume changes a by 0.39% and c by 0.21%.", "The integral of the spin density's size, which is 0.25 μB per atom, changes by −10.34% when squeezed and by +9.01% when stretched, so d ln m/d ln V is 4.84. The net moment changes by −0.064 and +0.058 μB per formula unit."]}, "run_times": {"this_property": ["r²SCAN relaxation in a fixed cell, 5 runs (6 atoms, 800 k-points, spin-polarised): from 43 s (1 step) to 1.8 min (4 steps) on 16 vCPUs (AMD EPYC), summing to 6.7 min."]}}